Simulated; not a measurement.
{"material": "amorphous Zn₇₂Al₂₈ oxide", "nominal_atomic_percent": {"Al": 13.08, "O": 53.27, "Zn": 33.64}, "how_its_cells_were_made": "The learned potential PET-MAD-S 1.6 cooled 6 melts of about 100 atoms (starting temperature 3000 to 3400 K) at 67 to 74 K/ps, with its pressure corrected to DFT's, to 45% of their starting temperature, and then to 300 K in a few ps. VASP, in r²SCAN+rVV10 without spin, then relaxed each glass's atoms and volume at 0 K. Springs kept the hot anions from pairing. So fast a quench leaves more disorder than a real glass has, and the composition may really crystallise or unmix.", "cells": 6, "density": {"method": "The volume that VASP's r²SCAN+rVV10 gave after the learned potential's quench.", "known_error": "It was 4% from the measured density (root mean square) in 45 oxide glasses and dense films.", "g_per_cm3": 4.71}, "thermal_conductivity": {"method": "Calculated by the harmonic theory of Allen and Feldman, in r²SCAN+rVV10 without spin, by our plane-wave PAW DFT code. That relaxed each cell's atoms again at its volume, to 0.003 eV/Å, and found its force constants by perturbation theory, at 500 eV and Γ. They were interpolated to 4×4×4 wavevectors, with the long-ranged forces of the Born charges. A mode's diffusivity sums its couplings to the others by the heat flux, and we gave that sum's delta function a Gaussian's standard deviation of 1 to 1.1 meV, which is four spacings of the lower half of the modes. The modes have Bose–Einstein statistics, and the structure is frozen at every temperature. Anharmonicity, the long free paths of sound waves, any electrons' heat and a film's interfaces are left out.", "known_error": "It usually reads low, and it failed its check on films. For about 55 bulk oxide glasses at room temperature, it gave a median 0.8 of the measured value, and 0.65 to 1.1 for eight in ten. About a quarter of those were measured as diffusivities, which we multiplied by our own heat capacities. For 19 oxide and nitride films the median was 0.8 too, but that range was 0.5 to 1.6, and it predicted the changes between one laboratory's films no better than assuming none. In–Zn and In–Ga–Zn oxides read 0.45 to 0.75, and no oxide of Hf or Zr could be checked. Other temperatures are nearly unchecked, and the cold values can be much lower still, as Si₃N₄'s was at 100 K.", "numerical_tests": "In tests on three to fourteen oxide cells each, other k-points, a higher cutoff or HSE06 moved the value at 300 K by under 2%. Twice the atoms moved Al₂O₃'s by 2%, and SiO₂'s by −1 ± 8%. VASP's force constants, with our own sum, agreed within 3% in two cells.", "at_300_k_w_per_m_k": 0.747, "its_standard_error_over_the_cells": 0.02, "by_cell_at_300_k_w_per_m_k": {"1": 0.741, "2": 0.701, "3": 0.764, "4": 0.661, "5": 0.793, "6": 0.822}, "thermal_diffusivity_at_300_k_mm2_per_s": 0.288, "by_temperature_w_per_m_k": {"100 K": 0.427, "150 K": 0.555, "200 K": 0.643, "250 K": 0.704, "300 K": 0.747, "400 K": 0.801, "500 K": 0.831, "600 K": 0.849}}, "minimum_thermal_conductivity": {"method": "Cahill and Pohl's formula, for comparison, with the speeds of sound from Voigt's averages of VASP's r²SCAN+rVV10 elastic constants. For those a learned potential proposed how the ions follow a strain.", "known_error": "For about 75 oxides and nitrides, the value at 300 K was a median 1.0 times the measured one, and 0.7 to 1.6 for eight in ten. Such cells' Young's moduli average about a fifth under the measured ones, so the speeds are probably a tenth low.", "longitudinal_and_transverse_speeds_km_per_s": [5.41, 2.7], "at_300_k_w_per_m_k": 1.0, "at_high_temperature_w_per_m_k": 1.1}, "thermodynamics": {"method": "Our harmonic sums over the same r²SCAN+rVV10 modes of our DFT code, at constant volume.", "known_error": "They weren't checked against measurements. They leave out anharmonicity, expansion, the glass transition and the configurational entropy.", "heat_capacity_j_per_g_k": {"100 K": 0.243, "150 K": 0.352, "200 K": 0.438, "250 K": 0.503, "300 K": 0.551, "400 K": 0.614, "500 K": 0.651, "600 K": 0.673}, "vibrational_entropy_at_300_k_j_per_k_and_mole_of_atoms": 20.7, "zero_point_energy_mev_per_atom": 68.2}, "vibrations": {"method": "Our sums over the same harmonic r²SCAN+rVV10 modes and Allen–Feldman diffusivities of our DFT code, with the cells pooled. A participation ratio is 1 where all atoms share a mode's energy equally.", "known_error": "They weren't checked against measurements. In four cells of various glasses, VASP's wavenumbers agreed within about 5 cm⁻¹ (root mean square). So small a cell describes the lowest band poorly, and overstates a localised mode's participation ratio.", "columns": ["per cent of the modes", "their mean diffusivity in mm²/s", "per cent of the conductivity at 300 K", "their mean participation ratio at Γ", "per cent of the infrared intensity at Γ, by the Born charges of every cell"], "by_wavenumber_per_cm": {"0 to 50": [1.6, 0.873, 6.4, 0.14, 0.2], "50 to 100": [9.0, 0.432, 17.8, 0.27, 1.0], "100 to 150": [12.2, 0.378, 20.6, 0.31, 1.7], "150 to 200": [9.2, 0.342, 13.7, 0.36, 2.8], "200 to 250": [7.3, 0.292, 9.0, 0.38, 3.6], "250 to 300": [6.2, 0.223, 5.6, 0.38, 4.2], "300 to 350": [6.3, 0.202, 4.8, 0.35, 6.3], "350 to 400": [6.6, 0.201, 4.7, 0.31, 8.9], "400 to 450": [6.1, 0.208, 4.2, 0.29, 8.8], "450 to 500": [5.9, 0.206, 3.7, 0.26, 11.7], "500 to 550": [5.6, 0.199, 3.1, 0.23, 7.9], "550 to 600": [5.2, 0.153, 2.0, 0.18, 6.8], "600 to 650": [4.4, 0.121, 1.2, 0.12, 6.2], "650 to 700": [3.0, 0.096, 0.6, 0.12, 5.0], "700 to 750": [3.9, 0.135, 1.0, 0.13, 9.2], "750 to 800": [3.5, 0.16, 0.9, 0.14, 7.6], "800 to 850": [2.5, 0.166, 0.6, 0.09, 5.3], "850 to 900": [0.9, 0.074, 0.1, 0.04, 1.6], "900 to 950": [0.3, 0.072, 0.0, 0.02, 0.9], "950 to 1000": [0.1, 0.029, 0.0, 0.02, 0.2]}}, "dielectric_response": {"method": "Perturbation theory in r²SCAN+rVV10 by our DFT code, on a shifted 2×2×2 mesh, with the ions' part from the harmonic modes at Γ. One soft mode can dominate that part in a cell, so these are medians over every cell.", "known_error": "These weren't themselves checked against measurements. In 356 oxide cells both constants were a median 2% above those of a method in VASP, whose static constant erred by about 25% against measured oxides. That one was 1.6 to 1.8 times too high for five of nine films with much La or Zr, and only 0.4 to 0.6 of the four highest measured constants, those of Nb₂O₅, SrTa₂O₆, LaLuO₃ and a bismuth borate.", "electronic_dielectric_constant": 3.58, "static_dielectric_constant": 12.2, "mean_born_charges_e": {"Al": 2.67, "O": -1.95, "Zn": 2.04}}, "run_times": ["r²SCAN+rVV10 relaxation, perturbation theory with a field and Allen–Feldman sums in our DFT code, 6 runs (96 to 105 atoms): 440 to 675 s each on 16 vCPUs (AMD EPYC)."]}